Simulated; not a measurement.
{"formula": "CrH", "space_group": "P6_3/mmc", "property": "relaxed structure and ground state", "method": {"name": "HSEsol", "program": "dft", "in_general": "The crystal is relaxed with density functional theory in a plane-wave PAW code, using HSEsol, a hybrid of PBEsol with a quarter of exact exchange at short range, with spin. DFT starts from a learned potential's guess (PET-MAD or PET-OMat) where that lies near the starting structure, and from the starting structure too where the guess goes far. A few collinear magnetic orders are tried wherever a moment survives, and the relaxation keeps the starting symmetry unless such an order lowers it. All this is at 0 K, for perfectly ordered crystals, without zero-point energy, spin–orbit coupling, a Hubbard U or long-range dispersion forces. Here r²SCAN relaxes each crystal first and searches its magnetic orders. HSEsol then relaxes it again on a coarser k-mesh, and its energy is corrected to the usual mesh by the change that r²SCAN shows between the two. In HSE06, where we tested it, that leaves an error of about 2 meV per atom in an insulator, and up to 20 in a metal. Where both functionals give a crystal no moments and a gap of over 0.15 eV, and r²SCAN shows that the coarser mesh displaces its structure, that is corrected in the same way.", "caveats": ["HSEsol keeps HSE06's screening length, which HSE06's authors chose partly by its agreement with 13 solids' measured band gaps."]}, "notes": ["HSEsol began from r²SCAN's result, and ran on a coarser k-mesh. Its energy is corrected to the usual mesh by the change that r²SCAN shows between the two, which in a metal leaves it uncertain by 5 to 20 meV per atom."], "caution": "Some of these results are doubtful; see the notes after them.", "structure": {"cell": {"a": 2.887, "c": 4.662}, "sites": [["Cr", "2c", "1/3", "2/3", 0.25], ["H", "2a", 0, 0, 0]], "relaxed_in": "HSEsol", "starting_structure": "a calculated one from the Alexandria database", "before_relaxation": {"space_group": "P6_3/mmc", "cell": {"a": 2.67, "c": 4.35}, "sites": [["Cr", "2c", "1/3", "2/3", 0.25], ["H", "2a", 0, 0, 0]]}}, "values": {"volume_Å3_per_atom": 8.41, "density_g_per_cm3": 5.23, "formation_energy_eV_per_atom": -0.036, "band_gap_eV": 0.0, "magnetic_order": "antiferromagnetic", "net_spin_moment_μB_per_formula_unit": 0.0, "largest_atomic_spin_moment_μB": 3.0}, "notes_on_the_results": {"notes": ["Relaxed CrH: space group P6_3/mmc, 4 atoms in the primitive cell, 8.41 Å³ per atom, 5.23 g/cm³", "Neighbours: Cr has 6 H at 2.03 Å and 12 Cr (6 at 2.87 and 6 at 2.89 Å) [distorted CrH₆ trigonal prism]. H has 6 Cr at 2.03 Å.", "Formation energy: −0.036 eV per atom, from antiferromagnetic bcc Cr (space group Im-3m) and H₂ molecules.", "Magnetism: antiferromagnetic, with no net moment. Spins are opposed in 2/3 of the Cr–Cr pairs at 2.87 Å and in 2/3 at 2.89 Å. The spins form alternating (110) layers, 1.4 Å apart. The moments within atomic spheres, whose radii are about 0.4 of each atom's shortest bond and so grow with it, are Cr 3.00 and −2.96 μB. r²SCAN searched the magnetic orders from 22 collinear starts, and its best with opposed spins was then relaxed in HSEsol, as were parallel spins. In HSEsol it lies 775 meV per Cr below them, give or take 40 on these k-meshes. In r²SCAN itself, the best order with opposed spins lies 186 meV per Cr below parallel spins.", "This order strains the crystal by up to 1.1% and shifts atoms by up to 0.04 Å, which is averaged out in the structure above. Before that averaging, Cr has 6 H (2 at 2.02 and 4 at 2.04 Å).", "r²SCAN had relaxed the crystal to 7.78 Å³ per atom.", "Band gap (HSEsol): none, so it is a metal. The run keeps the crystal's symmetry, so it would miss a gap that needs orbitals or charges to order."]}, "run_times": {"this_calculation": ["r²SCAN single point, 24 runs: from 3 s (4 atoms, 486 k-points, spin-polarised) to 8 s (8 atoms, 504 k-points, spin-polarised) on 4 vCPUs (AMD EPYC), summing to 1.9 min.", "r²SCAN single point, 10 runs (spin-polarised): from 3 s (8 atoms, 784 k-points, light settings) to 20 s (16 atoms, 384 k-points, light settings) on 16 vCPUs, summing to 86 s.", "r²SCAN relaxation (4 atoms, 1,764 k-points, 6 steps): 4 s on 4 vCPUs (AMD EPYC).", "r²SCAN relaxation, 6 runs: from 4 s (8 atoms, 600 k-points, spin-polarised, 4 steps) to 29 s (8 atoms, 768 k-points, spin-polarised, 14 steps) on 16 vCPUs, summing to 82 s.", "r²SCAN single point (16 atoms, 384 k-points, spin-polarised, light settings): 33 s on 16 vCPUs (AMD EPYC).", "HSEsol single point, 4 runs (8 atoms, 504 k-points, spin-polarised): 3.0 to 24 min each on 16 vCPUs, summing to 54 min.", "PBEsol+U single point, 4 runs (8 atoms, 54 k-points, spin-polarised): 3 s each on 4 vCPUs (AMD EPYC), summing to 12 s.", "PBEsol+U search for the lowest filling of the orbitals, 2 runs (8 atoms, 54 k-points, spin-polarised, light settings): 3 s each on 4 vCPUs (AMD EPYC).", "HSEsol relaxation, 2 runs (8 atoms, 504 k-points, spin-polarised): 16 min (7 steps) and 17 min (6 steps) on 16 vCPUs (AMD EPYC).", "Together these used 24 vCPU-hours."]}}